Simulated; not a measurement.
{"series": "HfO2 with 2 Y on cation sites and 1 anion vacancy, in a cell of 32 formula units, stress-free", "what_changes": "the dopants' arrangement", "about": "These values are gathered from the members' own records, and the series may have further members that aren't given here. A pair of members is compared in the methods that have both. The methods disagree on it if two put it in opposite orders, each by more than any stated margin, and it's otherwise too close to tell if one is within that margin. Signs are counted likewise. A percentage is null where the mean size is within the margin. Agreement between methods doesn't show that they're right.", "quantities": [{"quantity": "the monoclinic (P2₁/c) phase's energy over the polar phase's, in meV per formula unit", "methods_and_checks": ["DFT, from structures that the learned potential PET-MAD proposed. Each semilocal functional has its own relaxations, and any other method is a single point on those of r²SCAN+rVV10. The nearest checks against measurements follow, for r²SCAN+rVV10. The tetragonal phase's energy over the monoclinic's at 0 K, against the heats of that change in hot HfO2 and ZrO2: 28% too high on 2 values (mark 30%); the change is 98% off. This missed our marks. Whether the dopants with which one lab found a high remanent polarisation (Y, La, Sr, Ba, Nd, Sm and Er) favour polar over monoclinic HfO2, at 6.25%, more than those with a low one (Al, Ga, In, Mg, Co and Ni): 42 of 42 pairs go the right way. This met our marks. The order within either group wasn't tested. Which way HfO2's phases move with more Y, Sr, Ba, Mg or Ce, against experiment: 5 of 6 go the right way. This met our marks. The wrong one is Mg's."], "members": [{"member": "in quasi-random arrangement 1", "r²SCAN+rVV10": -33.4, "r²SCAN": -50.0, "PBEsol": -49.6, "LDA": -38.1, "HSE06": -58.9}, {"member": "in quasi-random arrangement 2", "r²SCAN+rVV10": -38.8, "r²SCAN": -56.3, "PBEsol": -55.3, "HSE06": -66.1}, {"member": "in quasi-random arrangement 3", "r²SCAN+rVV10": -34.6, "r²SCAN": -51.6, "PBEsol": -50.7, "HSE06": -60.2}, {"member": "filling adjacent cation planes in turn, normal to the polar phase's b axis", "r²SCAN+rVV10": -36.4, "r²SCAN": -53.3, "PBEsol": -52.8, "LDA": -41.4, "HSE06": -62.6}, {"member": "filling adjacent cation planes in turn, normal to the polar phase's c axis", "r²SCAN+rVV10": -35.0, "r²SCAN": -52.9, "PBEsol": -51.7, "LDA": -39.3, "HSE06": -63.0}]}, {"quantity": "the tetragonal (P4₂/nmc) phase's energy over the polar phase's, in meV per formula unit", "methods_and_checks": ["DFT, from structures that the learned potential PET-MAD proposed. Each semilocal functional has its own relaxations, and any other method is a single point on those of r²SCAN+rVV10. The nearest checks against measurements follow, for r²SCAN+rVV10. The tetragonal phase's energy over the monoclinic's at 0 K, against the heats of that change in hot HfO2 and ZrO2: 28% too high on 2 values (mark 30%); the change is 98% off. This missed our marks. Whether the dopants with which one lab found a high remanent polarisation (Y, La, Sr, Ba, Nd, Sm and Er) favour polar over monoclinic HfO2, at 6.25%, more than those with a low one (Al, Ga, In, Mg, Co and Ni): 42 of 42 pairs go the right way. This met our marks. The order within either group wasn't tested. Which way HfO2's phases move with more Y, Sr, Ba, Mg or Ce, against experiment: 5 of 6 go the right way. This met our marks. The wrong one is Mg's."], "members": [{"member": "in quasi-random arrangement 1", "note": "Its own record lists a doubt. Of the Hf and Zr that could have eight bonds in the tetragonal cell, fewer keep them in r²SCAN (42%) than in r²SCAN+rVV10 (99%). So that cell has distorted there, and part of the difference between the functionals is one of structure.", "r²SCAN+rVV10": 40.8, "PBEsol": 37.5, "LDA": 25.6, "HSE06": 39.2}, {"member": "in quasi-random arrangement 2", "note": "Its own record lists a doubt. Of the Hf and Zr that could have eight bonds in the tetragonal cell, fewer keep them in r²SCAN (38%) than in r²SCAN+rVV10 (99%). So that cell has distorted there, and part of the difference between the functionals is one of structure.", "r²SCAN+rVV10": 34.3, "PBEsol": 32.1, "HSE06": 33.5}, {"member": "in quasi-random arrangement 3", "note": "Its own record lists a doubt. Of the Hf and Zr that could have eight bonds in the tetragonal cell, fewer keep them in r²SCAN (27%) than in r²SCAN+rVV10 (99%). So that cell has distorted there, and part of the difference between the functionals is one of structure.", "r²SCAN+rVV10": 37.8, "PBEsol": 35.2, "HSE06": 37.6}, {"member": "filling adjacent cation planes in turn, normal to the polar phase's b axis", "note": "Its own record lists a doubt. The cell that is listed as tetragonal is so only on average. It has distorted with the cell's own period, and only 69% of the Hf and Zr that could have eight bonds keep them. An undistorted tetragonal phase would lie higher.", "r²SCAN+rVV10": 45.0, "r²SCAN": 46.9, "PBEsol": 40.2, "LDA": 32.0, "HSE06": 41.8}, {"member": "filling adjacent cation planes in turn, normal to the polar phase's c axis", "r²SCAN": 40.5, "PBEsol": 36.2, "LDA": 26.2, "HSE06": 36.7}]}, {"quantity": "the polar phase's gap, in eV", "methods_and_checks": ["DFT, from structures that the learned potential PET-MAD proposed. Each semilocal functional has its own relaxations, and any other method is a single point on those of r²SCAN+rVV10. The gap counts a defect's level. The nearest checks against measurements follow. The HSE06 gap, against a film of Hf0.5Zr0.5O2: 6% too high on 1 value (mark 10%). This met our marks."], "members": [{"member": "in quasi-random arrangement 1", "r²SCAN+rVV10": 3.83, "r²SCAN": 3.91, "PBEsol": 3.42, "LDA": 3.38, "HSE06": 4.94}, {"member": "in quasi-random arrangement 2", "r²SCAN+rVV10": 3.82, "r²SCAN": 3.91, "PBEsol": 3.42, "LDA": 3.37, "HSE06": 4.94}, {"member": "in quasi-random arrangement 3", "r²SCAN+rVV10": 4.1, "r²SCAN": 4.17, "PBEsol": 3.65, "LDA": 3.61, "HSE06": 5.22}, {"member": "filling adjacent cation planes in turn, normal to the polar phase's b axis", "r²SCAN+rVV10": 3.89, "r²SCAN": 3.97, "PBEsol": 3.46, "LDA": 3.42, "HSE06": 5.0}, {"member": "filling adjacent cation planes in turn, normal to the polar phase's c axis", "r²SCAN+rVV10": 3.68, "r²SCAN": 3.78, "PBEsol": 3.32, "LDA": 3.27, "HSE06": 4.82}], "agreement": {"margin": 0.03, "all methods": {"on_each_member's_sign": {"agree": 5, "disagree": 0}, "on_each_pair's_order": {"agree": 9, "disagree": 0, "too_close_to_tell": 1}}, "r²SCAN against r²SCAN+rVV10": {"on_each_member's_sign": {"agree": 5, "disagree": 0}, "on_each_pair's_order": {"agree": 9, "disagree": 0, "too_close_to_tell": 1}, "mean_difference": 0.084, "mean_absolute_difference_as_percent_of_the_mean_size": 2.2, "mean_absolute_difference_in_changes_between_members_as_percent_of_their_mean_size": 7.7}, "PBEsol against r²SCAN+rVV10": {"on_each_member's_sign": {"agree": 5, "disagree": 0}, "on_each_pair's_order": {"agree": 9, "disagree": 0, "too_close_to_tell": 1}, "mean_difference": -0.41, "mean_absolute_difference_as_percent_of_the_mean_size": 10.6, "mean_absolute_difference_in_changes_between_members_as_percent_of_their_mean_size": 23.1}, "LDA against r²SCAN+rVV10": {"on_each_member's_sign": {"agree": 5, "disagree": 0}, "on_each_pair's_order": {"agree": 9, "disagree": 0, "too_close_to_tell": 1}, "mean_difference": -0.454, "mean_absolute_difference_as_percent_of_the_mean_size": 11.7, "mean_absolute_difference_in_changes_between_members_as_percent_of_their_mean_size": 19.8}, "HSE06 against r²SCAN+rVV10": {"on_each_member's_sign": {"agree": 5, "disagree": 0}, "on_each_pair's_order": {"agree": 9, "disagree": 0, "too_close_to_tell": 1}, "mean_difference": 1.12, "mean_absolute_difference_as_percent_of_the_mean_size": 29.0, "mean_absolute_difference_in_changes_between_members_as_percent_of_their_mean_size": 7.7}}}, {"quantity": "the barrier to uniform reversal by the tetragonal structure, in meV per formula unit", "methods_and_checks": ["DFT, from structures that the learned potential PET-MAD proposed. Each semilocal functional has its own relaxations, and any other method is a single point on those of r²SCAN+rVV10. A barrier is its top over the starting state, so it leaves out the larger climb from any lower structure on the way. Barriers have no measured values. The nearest checks against measurements follow, for r²SCAN+rVV10. The steepest slope of a uniform reversal's energy against its polarisation, on the route where it's least, against the coercive fields along c of (111) HfO2 films with Ce, Y or Zr: 7.7 times as large on 5 values (mark 50%). This missed our marks. Films switch by nuclei and moving walls."], "members": [{"member": "in quasi-random arrangement 1", "r²SCAN+rVV10": 66.4, "r²SCAN": 66.1, "PBEsol": 62.0, "LDA": 60.2, "HSE06": 61.0}, {"member": "in quasi-random arrangement 2", "note": "Its own record lists a doubt. In r²SCAN the band by the tetragonal structure settled on another way than in r²SCAN+rVV10, so its top (51.4 meV per formula unit) isn't counted as this route's barrier.", "r²SCAN+rVV10": 53.3, "PBEsol": 49.8, "LDA": 44.7, "HSE06": 50.0}, {"member": "in quasi-random arrangement 3", "r²SCAN+rVV10": 54.6, "r²SCAN": 57.5, "PBEsol": 51.2, "LDA": 49.2, "HSE06": 50.9}, {"member": "filling adjacent cation planes in turn, normal to the polar phase's b axis", "r²SCAN+rVV10": 63.5, "r²SCAN": 63.8, "PBEsol": 58.2, "LDA": 55.2, "HSE06": 58.3}, {"member": "filling adjacent cation planes in turn, normal to the polar phase's c axis", "r²SCAN+rVV10": 70.6, "r²SCAN": 70.2, "PBEsol": 65.5, "LDA": 64.0, "HSE06": 65.5}], "agreement": {"margin": 2.0, "all methods": {"on_each_member's_sign": {"agree": 5, "disagree": 0}, "on_each_pair's_order": {"agree": 9, "disagree": 0, "too_close_to_tell": 1}}, "PBEsol against r²SCAN+rVV10": {"on_each_member's_sign": {"agree": 5, "disagree": 0}, "on_each_pair's_order": {"agree": 9, "disagree": 0, "too_close_to_tell": 1}, "mean_difference": -4.34, "mean_absolute_difference_as_percent_of_the_mean_size": 7.0, "mean_absolute_difference_in_changes_between_members_as_percent_of_their_mean_size": 11.6}, "LDA against r²SCAN+rVV10": {"on_each_member's_sign": {"agree": 5, "disagree": 0}, "on_each_pair's_order": {"agree": 9, "disagree": 0, "too_close_to_tell": 1}, "mean_difference": -7.02, "mean_absolute_difference_as_percent_of_the_mean_size": 11.4, "mean_absolute_difference_in_changes_between_members_as_percent_of_their_mean_size": 18.3}, "HSE06 against r²SCAN+rVV10": {"on_each_member's_sign": {"agree": 5, "disagree": 0}, "on_each_pair's_order": {"agree": 9, "disagree": 0, "too_close_to_tell": 1}, "mean_difference": -4.54, "mean_absolute_difference_as_percent_of_the_mean_size": 7.4, "mean_absolute_difference_in_changes_between_members_as_percent_of_their_mean_size": 12.3}, "r²SCAN against r²SCAN+rVV10": {"on_each_member's_sign": {"agree": 4, "disagree": 0}, "on_each_pair's_order": {"agree": 6, "disagree": 0}, "mean_difference": 0.625, "mean_absolute_difference_as_percent_of_the_mean_size": 1.5, "mean_absolute_difference_in_changes_between_members_as_percent_of_their_mean_size": 20.6}}}, {"quantity": "the barrier to uniform reversal across the cation planes, in meV per formula unit", "methods_and_checks": ["DFT, from structures that the learned potential PET-MAD proposed. Each semilocal functional has its own relaxations, and any other method is a single point on those of r²SCAN+rVV10. A barrier is its top over the starting state, so it leaves out the larger climb from any lower structure on the way. Barriers have no measured values. The nearest checks against measurements follow, for r²SCAN+rVV10. The steepest slope of a uniform reversal's energy against its polarisation, on the route where it's least, against the coercive fields along c of (111) HfO2 films with Ce, Y or Zr: 7.7 times as large on 5 values (mark 50%). This missed our marks. Films switch by nuclei and moving walls."], "members": [{"member": "in quasi-random arrangement 1", "r²SCAN+rVV10": 164.3, "r²SCAN": 176.0, "PBEsol": 164.8, "LDA": 162.3, "HSE06": 193.0}, {"member": "in quasi-random arrangement 2", "r²SCAN+rVV10": 163.5, "r²SCAN": 175.5, "PBEsol": 164.0, "LDA": 160.9, "HSE06": 193.2}, {"member": "in quasi-random arrangement 3", "r²SCAN+rVV10": 183.8, "r²SCAN": 194.6, "PBEsol": 180.9, "LDA": 179.7, "HSE06": 210.0}, {"member": "filling adjacent cation planes in turn, normal to the polar phase's b axis", "r²SCAN+rVV10": 166.3, "r²SCAN": 177.7, "PBEsol": 167.5, "LDA": 163.9, "HSE06": 196.2}, {"member": "filling adjacent cation planes in turn, normal to the polar phase's c axis", "r²SCAN+rVV10": 154.4, "r²SCAN": 166.5, "PBEsol": 157.6, "LDA": 155.3, "HSE06": 184.6}], "agreement": {"margin": 2.0, "all methods": {"on_each_member's_sign": {"agree": 5, "disagree": 0}, "on_each_pair's_order": {"agree": 8, "disagree": 0, "too_close_to_tell": 2}}, "r²SCAN against r²SCAN+rVV10": {"on_each_member's_sign": {"agree": 5, "disagree": 0}, "on_each_pair's_order": {"agree": 8, "disagree": 0, "too_close_to_tell": 2}, "mean_difference": 11.6, "mean_absolute_difference_as_percent_of_the_mean_size": 7.0, "mean_absolute_difference_in_changes_between_members_as_percent_of_their_mean_size": 5.2}, "PBEsol against r²SCAN+rVV10": {"on_each_member's_sign": {"agree": 5, "disagree": 0}, "on_each_pair's_order": {"agree": 8, "disagree": 0, "too_close_to_tell": 2}, "mean_difference": 0.5, "mean_absolute_difference_as_percent_of_the_mean_size": 1.0, "mean_absolute_difference_in_changes_between_members_as_percent_of_their_mean_size": 20.9}, "LDA against r²SCAN+rVV10": {"on_each_member's_sign": {"agree": 5, "disagree": 0}, "on_each_pair's_order": {"agree": 8, "disagree": 0, "too_close_to_tell": 2}, "mean_difference": -2.04, "mean_absolute_difference_as_percent_of_the_mean_size": 1.4, "mean_absolute_difference_in_changes_between_members_as_percent_of_their_mean_size": 17.2}, "HSE06 against r²SCAN+rVV10": {"on_each_member's_sign": {"agree": 5, "disagree": 0}, "on_each_pair's_order": {"agree": 8, "disagree": 0, "too_close_to_tell": 2}, "mean_difference": 28.9, "mean_absolute_difference_as_percent_of_the_mean_size": 17.4, "mean_absolute_difference_in_changes_between_members_as_percent_of_their_mean_size": 14.9}}}, {"quantity": "the barrier on the lowest free path found, in meV per formula unit", "methods_and_checks": ["DFT, from structures that the learned potential PET-MAD proposed. Each semilocal functional has its own relaxations, and any other method is a single point on those of r²SCAN+rVV10. A barrier is its top over the starting state, so it leaves out the larger climb from any lower structure on the way. On a free path the rows of atoms needn't reverse in step, so its barrier depends on the cell's size. The main method is r²SCAN+rVV10. The other methods have only the saddle that is highest in the main one. Barriers have no measured values. The nearest checks against measurements follow, for r²SCAN+rVV10. The steepest slope of a uniform reversal's energy against its polarisation, on the route where it's least, against the coercive fields along c of (111) HfO2 films with Ce, Y or Zr: 7.7 times as large on 5 values (mark 50%). This missed our marks. Films switch by nuclei and moving walls."], "members": [{"member": "in quasi-random arrangement 1", "r²SCAN+rVV10": 51.2, "r²SCAN": 55.7, "PBEsol": 50.5, "LDA": 49.5, "HSE06": 61.5}, {"member": "in quasi-random arrangement 2", "r²SCAN+rVV10": 48.1, "r²SCAN": 49.2, "PBEsol": 44.4, "LDA": 40.5, "HSE06": 44.4}, {"member": "in quasi-random arrangement 3", "r²SCAN": 43.4, "PBEsol": 40.7, "LDA": 37.5, "HSE06": 39.8}, {"member": "filling adjacent cation planes in turn, normal to the polar phase's b axis", "r²SCAN+rVV10": 52.7, "r²SCAN": 54.1, "PBEsol": 48.0, "LDA": 43.2, "HSE06": 48.1}, {"member": "filling adjacent cation planes in turn, normal to the polar phase's c axis", "r²SCAN+rVV10": 56.6, "r²SCAN": 55.7, "PBEsol": 51.8, "LDA": 49.5, "HSE06": 51.3}]}, {"quantity": "the polarisation that reverses by the tetragonal structure, in μC/cm²", "methods_and_checks": ["DFT, from structures that the learned potential PET-MAD proposed. Each semilocal functional has its own relaxations, and any other method is a single point on those of r²SCAN+rVV10. The nearest checks against measurements follow, for r²SCAN+rVV10. The polarisation by the tetragonal route, against spontaneous ones inferred from Y-doped HfO2 films: 12% off on 3 values (mark 20%). This met our marks. That polarisation, against √3 times the remanent one of (111) HfO2 films with Ce, Y or Zr: 2.1 times as large on 5 values (mark 20%); the changes are 46% off; 2 of 2 go the right way. This missed our marks. A remanent value counts only the part of a film that is polar and switches."], "members": [{"member": "in quasi-random arrangement 1", "r²SCAN+rVV10": 49.0, "r²SCAN": 47.5, "PBEsol": 49.5, "LDA": 51.7}, {"member": "in quasi-random arrangement 2", "r²SCAN+rVV10": 48.8, "r²SCAN": 47.2, "PBEsol": 49.3, "LDA": 51.4}, {"member": "in quasi-random arrangement 3", "r²SCAN+rVV10": 49.2, "r²SCAN": 47.5, "PBEsol": 49.6, "LDA": 51.7}, {"member": "filling adjacent cation planes in turn, normal to the polar phase's b axis", "r²SCAN+rVV10": 49.3, "r²SCAN": 47.4, "PBEsol": 49.6, "LDA": 51.9}, {"member": "filling adjacent cation planes in turn, normal to the polar phase's c axis", "r²SCAN+rVV10": 49.6, "r²SCAN": 48.0, "PBEsol": 50.1, "LDA": 52.2}], "agreement": {"margin": 0.3, "all methods": {"on_each_member's_sign": {"agree": 5, "disagree": 0}, "on_each_pair's_order": {"agree": 3, "disagree": 0, "too_close_to_tell": 7}}, "r²SCAN against r²SCAN+rVV10": {"on_each_member's_sign": {"agree": 5, "disagree": 0}, "on_each_pair's_order": {"agree": 3, "disagree": 0, "too_close_to_tell": 7}, "mean_difference": -1.66, "mean_absolute_difference_as_percent_of_the_mean_size": 3.4, "mean_absolute_difference_in_changes_between_members_as_percent_of_their_mean_size": 47.4}, "PBEsol against r²SCAN+rVV10": {"on_each_member's_sign": {"agree": 5, "disagree": 0}, "on_each_pair's_order": {"agree": 3, "disagree": 0, "too_close_to_tell": 7}, "mean_difference": 0.44, "mean_absolute_difference_as_percent_of_the_mean_size": 0.9, "mean_absolute_difference_in_changes_between_members_as_percent_of_their_mean_size": 26.3}, "LDA against r²SCAN+rVV10": {"on_each_member's_sign": {"agree": 5, "disagree": 0}, "on_each_pair's_order": {"agree": 4, "disagree": 0, "too_close_to_tell": 6}, "mean_difference": 2.6, "mean_absolute_difference_as_percent_of_the_mean_size": 5.3, "mean_absolute_difference_in_changes_between_members_as_percent_of_their_mean_size": 21.1}}}, {"quantity": "the polarisation that reverses across the cation planes, in μC/cm²", "methods_and_checks": ["DFT, from structures that the learned potential PET-MAD proposed. Each semilocal functional has its own relaxations, and any other method is a single point on those of r²SCAN+rVV10. The nearest checks against measurements follow, for r²SCAN+rVV10. The polarisation by the tetragonal route, against spontaneous ones inferred from Y-doped HfO2 films: 12% off on 3 values (mark 20%). This met our marks. That polarisation, against √3 times the remanent one of (111) HfO2 films with Ce, Y or Zr: 2.1 times as large on 5 values (mark 20%); the changes are 46% off; 2 of 2 go the right way. This missed our marks. A remanent value counts only the part of a film that is polar and switches."], "members": [{"member": "in quasi-random arrangement 1", "r²SCAN+rVV10": 67.5, "r²SCAN": 68.5, "PBEsol": 67.1, "LDA": 67.0}, {"member": "in quasi-random arrangement 2", "r²SCAN+rVV10": 67.3, "r²SCAN": 68.5, "PBEsol": 67.2, "LDA": 67.0}, {"member": "in quasi-random arrangement 3", "r²SCAN+rVV10": 69.0, "r²SCAN": 70.0, "PBEsol": 68.7, "LDA": 68.6}, {"member": "filling adjacent cation planes in turn, normal to the polar phase's b axis", "r²SCAN+rVV10": 67.0, "r²SCAN": 68.4, "PBEsol": 66.9, "LDA": 66.5}, {"member": "filling adjacent cation planes in turn, normal to the polar phase's c axis", "r²SCAN+rVV10": 66.2, "r²SCAN": 67.2, "PBEsol": 65.8, "LDA": 65.6}], "agreement": {"margin": 0.3, "all methods": {"on_each_member's_sign": {"agree": 5, "disagree": 0}, "on_each_pair's_order": {"agree": 7, "disagree": 0, "too_close_to_tell": 3}}, "r²SCAN against r²SCAN+rVV10": {"on_each_member's_sign": {"agree": 5, "disagree": 0}, "on_each_pair's_order": {"agree": 7, "disagree": 0, "too_close_to_tell": 3}, "mean_difference": 1.12, "mean_absolute_difference_as_percent_of_the_mean_size": 1.7, "mean_absolute_difference_in_changes_between_members_as_percent_of_their_mean_size": 16.4}, "PBEsol against r²SCAN+rVV10": {"on_each_member's_sign": {"agree": 5, "disagree": 0}, "on_each_pair's_order": {"agree": 7, "disagree": 0, "too_close_to_tell": 3}, "mean_difference": -0.26, "mean_absolute_difference_as_percent_of_the_mean_size": 0.4, "mean_absolute_difference_in_changes_between_members_as_percent_of_their_mean_size": 14.8}, "LDA against r²SCAN+rVV10": {"on_each_member's_sign": {"agree": 5, "disagree": 0}, "on_each_pair's_order": {"agree": 8, "disagree": 0, "too_close_to_tell": 2}, "mean_difference": -0.46, "mean_absolute_difference_as_percent_of_the_mean_size": 0.7, "mean_absolute_difference_in_changes_between_members_as_percent_of_their_mean_size": 11.5}}}]}